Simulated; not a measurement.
{"title": "Later ligand exchange, on amorphous SiO₂ with 4.1 OH per nm²: first In(NMe₂)₃ monomer binds at O–H and loses NMe₂ as HNMe₂; and in this step the grafted group loses NMe₂ as HNMe₂ to another O–H", "sort": "later ligand exchange", "process": "Steps of this sort occur in a precursor's half-cycle of atomic layer deposition. These molecules and this surface are one of many combinations that were calculated for comparison, and need not be a working process.", "equation": "O–H* + O–In(NMe₂)₂* → (O)₂In(NMe₂)* + HNMe₂", "notation": "A star marks what is bound to the surface. The atoms before a grafted atom count the surface's hydrogens that its ligands have taken, and it may be bonded to more. NMe₂ is dimethylamido.", "surface": "amorphous SiO₂ with 4.1 OH per nm², carrying the product of O–H* + In(NMe₂)₃ → O–In(NMe₂)₂* + HNMe₂. Its In atom is bonded to one O and one OH of the face's own", "molecules": ["In(NMe₂)₃, tris(dimethylamido)indium", "HNMe₂, dimethylamine"], "series": [{"series": "on several surfaces: first In(NMe₂)₃ monomer binds at X–H and loses NMe₂ as HNMe₂; and in this step the grafted group loses NMe₂ as HNMe₂ to another X–H", "what_changes": "the surface", "here": "amorphous SiO₂ with 4.1 OH per nm²"}, {"series": "on amorphous SiO₂ with 4.1 OH per nm²: first M(NMe₂)₃ binds at O–H and loses NMe₂ as HNMe₂; and in this step the grafted group loses NMe₂ as HNMe₂ to another O–H", "what_changes": "the central atom M", "here": "In"}, {"series": "on amorphous SiO₂ with 4.1 OH per nm²: first InL₃ binds at O–H and loses L as HL; and in this step the grafted group loses L as HL to another O–H", "what_changes": "the ligand L", "here": "NMe₂"}], "method": {"slab": "The slab was cut from a glass that the learned potential PET-MAD-S 1.6 quenched from the melt, and that r²SCAN+rVV10 relaxed to zero stress. Its lower part is held, and the cut bonds there are capped with H or OH. That potential chose which silanols to condense, and annealed the top, and r²SCAN+rVV10 then chose among several forms. This is one patch of 1.5 nm² of one glass, whose sites differ from each other and from other patches'. It has strained small rings, and hollows about 5 Å deep. The first exchange was kept to silanols with another Si's within 3.2 Å, so that a second is in reach. For this record DFT relaxed all but the 34 held atoms of the slab's 119 (InSi₂₉C₄H₂₃N₂O₆₀), in a periodic cell of 12.05 by 12.04 Å at 91° (1.45 nm²) that is 27.5 Å high. Any DFT that went into making the slab beforehand, as for its lattice constants, was done in our DFT code, another plane-wave PAW code.", "dft": "Plane-wave PAW DFT in VASP 6.6.1, with a cutoff of 500 eV, the Γ point alone, Gaussian smearing of 0.01 eV and a dipole correction. Each gas is one molecule in a box, at the same cutoff. The PAW datasets are VASP's C_GW_new, H_GW, In_d, N_GW_new, O_GW_new and Si, whose projectors are applied in real space on slabs. Structures were converged on r²SCAN+rVV10's own forces, to 0.03 eV/Å unless a doubt says otherwise, by our optimiser, in which a learned potential only chooses the next point, or for some of this step's minima by a preconditioned L-BFGS on DFT's forces alone. Each energy is then a single point from a fresh start, with its total moment held at a whole number. Where a closed shell on a slab had orbitals that polarise easily, or a narrow gap, a start with opposed moments was tried too, and a triplet if that won, if the gap was narrow or, in r²SCAN+rVV10, if one atom had filled and empty levels close together. A molecule with a small gap was tried at other total moments. Other methods began from r²SCAN+rVV10's moments, and on a slab kept an open shell's total. The lowest state is given, and that search can miss a lower one. The values in HSE06-D3(BJ), rev-vdW-DF2 and RPBE are such single points on r²SCAN+rVV10's structures, and not those methods' own minima or saddles. RPBE has no dispersion term, so can put a state that dispersion binds, as it does a large adsorbed molecule, far too high. Short launches in RPBE start each run, seed its spins, and print the charges of r²SCAN+rVV10's orbitals, which they then hold still. Their energies and forces, of which VASP can warn, aren't used.", "search": "Paths were searched with the potential PET-MAD (PET-MAD-S 1.6, learned from r²SCAN without spin), with D3(BJ) added. From 8 choices of reacting atoms it relaxed 197 poses with the bonds half made, tried to climb from 32 of them to saddles, and drove the bonds from 20 other starts, and found 41 paths, repeats included. The choices were of these sorts: at an OH bonded to one In and one Si, with that group's own hydrogen; at an OH bonded to one Si, with that group's own hydrogen. A second learned potential made 171 further searches for saddles. 3 of the lowest paths were then tried in DFT. The record gives one that runs downhill from the gas if there is one, and otherwise the lowest, preferring those without side reactions. A lower path, or another reaction altogether, may exist.", "zero_point_terms": "They are harmonic, from the vibrations of 18 atoms at and around the reacting bonds, with all the others held. Each is for r²SCAN+rVV10's own states, and needn't suit a method whose value is between others. DFT's are from central differences of 0.03 Å, which soften the turning of an X–H, so that a free H₂'s or HF's reads up to about 200i cm⁻¹. "}, "known_errors": ["This sort of step missed our check against measurements. Against 4 measured apparent activation energies, of silanes with silica's OH and of water with Al–CH₃, with zero-point terms added, r²SCAN+rVV10 was off by 0.27 eV on average (31% of their mean size), and too low in 2. On the same structures the error was 0.26 eV (30%) in HSE06-D3(BJ), 0.28 eV (33%) in rev-vdW-DF2, 0.48 eV (56%) in RPBE. Of 5 differences over 0.3 eV between those cases, r²SCAN+rVV10 had the right sign in 3, and was off by 0.45 eV (55%) on average. One reference was measured in supercritical CO₂, and one is our slope through two measured rates. No barrier of a metal precursor, or on a nitride, was checked. As a rough test of energies, one molecule's ligand exchanges in r²SCAN+rVV10 released this share of a whole cycle's measured heat, which includes the film's condensation: 72% for Al₂O₃. These checks, and any counts of repeated searches, are from calculations in our DFT code, another code. On our DFT code's structures for 81 cases, VASP's barriers and energies differed from that code's by a mean 0.016 eV in r²SCAN+rVV10 (1.4% of their mean size), by 0.009 eV or less in HSE06-D3(BJ) and RPBE (under 1%), and by 0.031 eV in rev-vdW-DF2 (3%). In the 38 quickest of 64 cases that were repeated whole, r²SCAN+rVV10's values differed by a median 0.013 eV (1%). But three of those searches ended with another path or site, and had values up to fourfold, or 1.5 eV, apart.", "In 97 random steps of this kind, searched with one potential, a second search with twice the tries found a path more than 0.1 eV lower, or one with no barrier, in 16, where barriers averaged 0.9 eV. Three slower ones hadn't ended, and neither search can find a mechanism that wasn't among its routes.", "In our DFT code, a finer k-mesh moved barriers and reaction energies by under 0.01 eV on average (under 1%), and by 0.17 eV at most.", "Energies are electronic ones, extrapolated to no smearing, with no zero-point, thermal or entropy terms and no spin–orbit coupling. They hold for this slab and coverage, and the slab's size wasn't varied for this case."], "reacting_bonds": {"site_and_mechanism": "at an OH bonded to one In and one Si, with that group's own hydrogen", "bonds_to_form": ["H100–N112"], "bonds_to_break": ["O99–H100"], "bonds_free_to_break_or_stay": ["Si79–N112", "In101–N112"]}, "outcome": "No saddle was found, and the barrier is unknown. The path that ran downhill began 0.23 eV above the surface before the step, and the way there wasn't calculated.", "values": [{"quantity": "barrier", "definition": "No saddle was found, in r²SCAN+rVV10. The other methods didn't test that.", "eV": null}, {"quantity": "reaction energy", "definition": "The energy of the products apart less that of the surface before the step. It's negative where the step releases energy. The surface after was relaxed from this path's end, and may not be in its lowest form.", "eV": {"r²SCAN+rVV10": 0.36, "HSE06-D3(BJ)": 0.28, "rev-vdW-DF2": 0.33, "RPBE": -0.61}, "agreement": "The slab's 3 methods with dispersion agree on the sign, and span 0.08 eV, or 22% of r²SCAN+rVV10's value. RPBE, without dispersion, has the opposite sign to r²SCAN+rVV10.", "zero_point_term_to_add_eV": {"r²SCAN+rVV10": -0.07}}, {"quantity": "reaction energy before anything leaves", "definition": "The energy of the path's end less that of the surface before the step.", "eV": {"r²SCAN+rVV10": -1.11, "HSE06-D3(BJ)": -1.15, "rev-vdW-DF2": -1.02, "RPBE": -1.46}, "agreement": "The slab's 3 methods with dispersion agree on the sign, and span 0.13 eV, or 12% of r²SCAN+rVV10's value. RPBE, without dispersion, has the same sign as r²SCAN+rVV10.", "zero_point_term_to_add_eV": {"r²SCAN+rVV10": 0.01}}, {"quantity": "desorption energy of what leaves", "definition": "The energy of the products apart less that of the path's end. It includes the surface's relaxation afterwards, and no barrier to it was searched for.", "eV": {"r²SCAN+rVV10": 1.46, "HSE06-D3(BJ)": 1.43, "rev-vdW-DF2": 1.35, "RPBE": 0.85}, "agreement": "The slab's 3 methods with dispersion agree on the sign, and span 0.11 eV, or 8% of r²SCAN+rVV10's value. RPBE, without dispersion, has the same sign as r²SCAN+rVV10.", "zero_point_term_to_add_eV": {"r²SCAN+rVV10": -0.08}}], "notes": ["A separate search over sites and conformers found no product of this equation alone that lies more than 0.05 eV below this path's.", "HSE06-D3(BJ)'s exact exchange is on VASP's coarser grid (PRECFOCK = Fast). "], "states": {"about": "All of these are r²SCAN+rVV10's, unless a key names another method. An atom's number is its place in the cell, and a bonded neighbour is any atom within about 1.3 times the sum of the covalent radii, which at a saddle can be a mere contact. Energies count from the surface before the step, with any arriving gas far away. A slab's gap and edges are those of the whole thin slab at its k-points, surface states and underside included, so they aren't the material's own. Where a molecule has no bound empty level, its LUMO is a state of its box. The dipole is the whole cell's, and is positive where its positive end is on top. Bader's charges are from VASP's smooth valence density, in basins that critic2 found, and in tests lay up to 0.23 e from those of our DFT code (about 6% of Si's, and 10% of H's). ", "in_order": [{"state": "the surface before the step", "is": "a minimum", "energy_eV": 0.0, "lengths_Å": {"H100–N112": 3.37, "O99–H100": 0.97, "Si79–N112": 2.01, "In101–N112": 2.18}, "bonded_neighbours_Å": {"Si79": "O70 1.62, O80 1.66, O68 1.74, O99 1.75, N112 2.01", "O99": "H100 0.97, Si79 1.75, In101 2.20", "H100": "O99 0.97", "In101": "O96 2.04, O99 2.20, N103 2.07, N112 2.18", "N112": "C111 1.47, C113 1.48, Si79 2.01, In101 2.18"}, "bader_charges_e": {"Si79": 3.22, "O99": -1.43, "H100": 0.66, "In101": 1.71, "N112": -1.34}, "gap_eV": {"r²SCAN+rVV10": 3.53, "HSE06-D3(BJ)": 4.51}, "band_edges_from_the_vacuum_eV": {"r²SCAN+rVV10": {"highest_filled": -5.78, "lowest_empty": -2.25}, "HSE06-D3(BJ)": {"highest_filled": -6.44, "lowest_empty": -1.93}}, "dipole_e_Å": 0.35}, {"state": "the path's start", "is": "a minimum", "energy_eV": 0.23, "lengths_Å": {"H100–N112": 4.43, "O99–H100": 0.96, "Si79–N112": 4.61, "In101–N112": 2.02}}, {"state": "the path's end", "is": "a minimum", "energy_eV": -1.11, "lengths_Å": {"H100–N112": 1.02, "O99–H100": 3.01, "Si79–N112": 3.8, "In101–N112": 2.3}, "bonded_neighbours_Å": {"Si79": "O99 1.59, O70 1.63, O68 1.65, O80 1.65", "O99": "Si79 1.59, In101 2.04", "H100": "N112 1.02", "In101": "O99 2.04, O96 2.05, N103 2.07, N112 2.30", "N112": "H100 1.02, C113 1.47, C111 1.47, In101 2.30"}, "bader_charges_e": {"Si79": 3.22, "O99": -1.49, "H100": 0.46, "In101": 1.79, "N112": -1.18}, "gap_eV": {"r²SCAN+rVV10": 3.92, "HSE06-D3(BJ)": 4.95}, "dipole_e_Å": 0.65}, {"state": "the surface after the step", "is": "a minimum", "bonded_neighbours_Å": {"Si79": "O99 1.60, O70 1.62, O80 1.65, O68 1.66", "O99": "Si79 1.60, In101 2.02", "In101": "O96 2.01, O99 2.02, O97 2.53, N103 2.04"}, "bader_charges_e": {"Si79": 3.23, "O99": -1.47, "In101": 1.77}, "gap_eV": {"r²SCAN+rVV10": 3.53, "HSE06-D3(BJ)": 4.52}, "band_edges_from_the_vacuum_eV": {"r²SCAN+rVV10": {"highest_filled": -6.19, "lowest_empty": -2.65}, "HSE06-D3(BJ)": {"highest_filled": -6.86, "lowest_empty": -2.34}}, "dipole_e_Å": 0.03}, {"state": "the leaving gas", "is": "a molecule of C₂H₇N", "lengths_Å": {"H100–N112": 1.01}, "bonded_neighbours_Å": {"H100": "N112 1.01", "N112": "H100 1.01, C113 1.45, C111 1.45"}, "bader_charges_e": {"H100": 0.39, "N112": -1.14}, "homo_lumo_gap_eV": {"r²SCAN+rVV10": 5.13, "HSE06-D3(BJ)": 5.61}}]}, "structures": {"about": "Positions in Å of the reacting groups and the atoms that hold them, with the vacuum along +z. The slab is periodic in its plane, so two bonded atoms may be printed a cell apart. The minima and saddles are r²SCAN+rVV10's.", "the path's start": "O68 11.70 6.13 13.34; O70 9.69 7.15 14.81; Si79 11.19 6.61 14.82; O80 12.19 7.75 15.41; O96 8.25 5.11 15.63; O99 11.23 5.27 15.81; H100 11.83 4.56 15.54; In101 9.44 4.47 17.20; N103 10.51 2.70 17.55; C111 8.25 6.90 18.64; N112 8.99 5.67 18.76; C113 9.59 5.50 20.06; H114 7.46 6.96 19.40; H115 8.90 7.79 18.78; H116 7.77 6.99 17.66; H117 10.11 4.54 20.14; H118 10.32 6.29 20.30; H119 8.83 5.52 20.85", "the path's end": "O68 11.70 6.17 13.32; O70 9.71 7.11 14.82; Si79 11.23 6.54 14.86; O80 12.18 7.79 15.41; O96 8.22 5.08 15.61; O99 11.37 5.29 15.84; H100 9.44 6.89 17.50; In101 9.78 4.36 16.71; N103 10.50 2.65 17.62; C111 8.06 6.10 18.78; N112 9.40 6.11 18.16; C113 10.49 6.28 19.15; H114 7.97 5.22 19.42; H115 7.89 7.00 19.37; H116 7.31 6.05 17.98; H117 11.44 6.32 18.62; H118 10.35 7.20 19.73; H119 10.49 5.43 19.83"}, "run_times": ["search for the lowest product with the learned potential PET-MAD and D3(BJ), 2 runs (119 to 129 atoms): 602 to 764 s each on 16 vCPUs (AMD EPYC 9755, Intel Xeon).", "first guesses at the step's saddles with the learned potential PET-MAD and D3(BJ), 2 runs (119 to 129 atoms): 413 to 978 s each on 16 vCPUs (AMD EPYC, Intel Xeon).", "relaxations with a learned potential, and not DFT, 2 runs (109 to 119 atoms): 25 to 76 s each on one shared H100.", "checks of the proposed structures with the learned potential PET-MAD and D3(BJ), 3 runs (119 to 129 atoms): 66 to 154 s each on 8 vCPUs (AMD EPYC 9755, Intel Xeon).", "search for the step's paths with the learned potential PET-MAD and D3(BJ) (119 atoms): 4,901 s on 16 vCPUs (Intel Xeon).", "searches for saddles and their ends with a learned potential, and not DFT, 3 runs (119 atoms): 38 to 190 s each on one shared H100.", "single points of a molecule or a capped cluster in HSE06-D3(BJ), ωB97M-V, r²SCAN+rVV10, in a triple-zeta basis, in PySCF (10 atoms): 35 s on 8 vCPUs (AMD EPYC)."]}